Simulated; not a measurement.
{"formula": "Mn2VAl", "space_group": "P4/mmm", "property": "plasma frequency and Fermi velocity", "method": {"name": "r²SCAN", "program": "The DFT code and BoltzTraP2 26.3.1", "known_error": "In our tests on 28 metals, its plasma frequencies missed the measured ones by 13% in the median and were mostly too high, most of all in the magnets Fe and FeSn, at 1.7 and 2.6 times the measured."}, "notes": ["BoltzTraP2 interpolated the bands from 336 irreducible k-points. The sums over the Fermi surface are at 300 K, without spin–orbit coupling. The plasma frequency is Drude's, unscreened. All electrons are taken to have one mean free path λ, which isn't calculated. Correlations that make electrons heavier are left out.", "These are the figures of the magnetic order that is given, and can change much with that order.", "The remaining notes are on the crystal's structure and ground state.", "r²SCAN can give a metal moments that are too large, or that the real one lacks, and can choose the wrong order.", "r²SCAN's large moments on Mn made several metals' volumes over 5% too large in our tests."], "structure": {"cell": {"a": 4.256, "c": 3.073}, "sites": [["Mn", "2e", 0, 0.5, 0.5], ["V", "1a", 0, 0, 0], ["Al", "1c", 0.5, 0.5, 0]], "relaxed_in": "r²SCAN", "starting_structure": "a calculated one from the Open Quantum Materials Database"}, "values": {"plasma_frequency_eV": 3.94, "rms_fermi_velocity_1e5_m_per_s": 5.65, "resistivity_times_mean_free_path_1e-16_ohm_m2": 19.2, "lowest_plasma_frequency_eV": 3.73, "highest_plasma_frequency_eV": 4.34, "resistivity_times_mean_free_path_along_best_axis_1e-16_ohm_m2": 16.3, "resistivity_times_mean_free_path_along_worst_axis_1e-16_ohm_m2": 21.0, "spin_polarisation_of_current_percent": 97}, "ground_state": {"method": "r²SCAN", "program": "dft", "energy_above_hull_meV_per_atom": 22, "magnetic_order": "ferrimagnetic"}, "notes_on_the_results": {"notes": ["The plasma frequency is 3.73 eV in the ab plane and 4.34 along c, with a root mean square of 3.94.", "The resistivity times λ is 21.0 × 10⁻¹⁶ Ω m² in the ab plane and 16.3 along c, with a harmonic mean of 19.2.", "The mean plasma frequency is 3.91 eV for the majority spin and 0.49 eV for the minority spin, which add in squares. In these sums the two spins have 0.23 and 0.02 states per eV and atom, with root-mean-square velocities of 5.88 and 2.32 × 10⁵ m/s. With one relaxation time, the current's spin polarisation is 97%, in favour of the majority spin.", "The remaining notes are on the crystal's structure and ground state.", "The crystal lies 22 meV per atom above another structure of this formula, one from the Materials Project in space group Fm-3m."]}, "run_times": {"this_property": ["r²SCAN single point with band energies (4 atoms, 3,630 k-points, bands at 135 k-points, spin-polarised): 30 s on 4 vCPUs (Intel Xeon).", "r²SCAN single point with band energies, 2 runs (4 atoms, 3,630 k-points, spin-polarised): 8 s (bands at 336 k-points) and 10 s (bands at 320 k-points) on 16 vCPUs.", "BoltzTraP2, band interpolation and Boltzmann transport, 2 runs (4 atoms): 13 s (7 bands, 135 irreducible k-points) and 14 s (8 bands, 336 irreducible k-points) on 4 vCPUs (AMD EPYC).", "Together these used 8.6 vCPU-minutes."]}}